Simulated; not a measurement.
{"formula": "Ba2SiO2S2", "space_group": "P2_1/m", "property": "phonon spectrum", "method": {"name": "harmonic phonons by finite displacements in r²SCAN", "program": "The DFT code for the forces and phonopy 4.13 for the interpolation, with our own scripts for the force constants and sums", "known_error": "In our tests of r²SCAN on insulators without moments, the highest optical frequency at Γ, without any longitudinal shift, was typically 1.3% from the measured one (91 crystals) and the entropy at 298 K 1.2% (62), with nine in ten within about 6 and 4%, but one soft polar mode was 30% too low."}, "notes": ["The force constants are from frozen waves at 8 distinct wavevectors, on a superlattice that is at least 12 Å across.", "The LO–TO splitting is from Born charges and ε∞ found by perturbation theory with r²SCAN.", "The optical frequencies at Γ are without the shift of the longitudinal modes.", "The sums over the modes are given whether or not the crystal survives to each temperature, and leave out anharmonicity and thermal expansion.", "An instability between the calculated wavevectors could be missed, as could a weak one to a uniform strain.", "The Debye temperature is that of a Debye spectrum with the same mean frequency, and can lie far from the usual one, which rests on the sound waves.", "The dispersion's lines are in the reciprocal axes of the conventional cell, and run from Γ up to the wave that doubles the primitive cell. A point with * is interpolated, which is least sure for the lowest branches, and can make a real mode imaginary. At ζ = 0 the longitudinal modes have their shift for that direction.", "Wavevectors q are in the reciprocal axes of the conventional cell.", "The remaining notes are on the crystal's structure and ground state.", "The gap in r²SCAN is typically 20 to 30% too narrow, by our tests."], "structure": {"cell": {"a": 6.563, "b": 6.146, "c": 8.085, "beta": 108.3}, "sites": [["Ba", "2e", 0.1901, 0.25, 0.0265], ["Ba", "2e", 0.2257, 0.25, 0.5549], ["Si", "2e", 0.7896, 0.25, 0.2068], ["O", "4f", 0.0596, 0.5337, 0.7473], ["S", "2e", 0.5921, 0.25, 0.3718], ["S", "2e", 0.6354, 0.25, 0.9317]], "relaxed_in": "r²SCAN", "starting_structure": "a calculated one from the Open Quantum Materials Database"}, "values": {"has_imaginary_modes": false, "highest_frequency_cm-1": 938, "optical_frequencies_at_gamma_cm-1": [53, 68, 71, 81, 82, 87, 92, 108, 119, 132, 134, 142, 146, 147, 148, 151, 153, 157, 158, 160, 178, 211, 225, 282, 288, 331, 332, 380, 382, 404, 405, 502, 503, 541, 552, 851, 855, 910, 910], "highest_longitudinal_frequency_at_gamma_cm-1": 938, "frequencies_at_zone_boundary_cm-1": {"q = (0, 0, 1/2)": [38, 44, 48, 48, 71, 75, 87, 88, 89, 91, 96, 100, 138, 143, 143, 145, 146, 148, 151, 157, 165, 177, 179, 182, 218, 221, 283, 287, 330, 332, 389, 391, 396, 403, 502, 503, 557, 600, 852, 855, 909, 911], "q = (1/2, 0, 1/2)": [40, 41, 51, 56, 76, 83, 83, 87, 94, 96, 104, 118, 136, 136, 137, 140, 143, 151, 153, 157, 159, 164, 169, 175, 214, 228, 283, 287, 330, 332, 390, 391, 397, 399, 502, 508, 537, 581, 856, 858, 909, 911], "q = (1/2, 0, 0)": [50, 51, 57, 65, 68, 68, 84, 87, 88, 98, 107, 118, 132, 136, 136, 142, 149, 152, 154, 156, 163, 173, 175, 177, 221, 230, 284, 286, 330, 332, 380, 385, 396, 405, 507, 525, 542, 552, 857, 871, 910, 911], "q = (0, 1/2, 0)": [52, 52, 61, 61, 73, 73, 91, 91, 104, 104, 109, 109, 132, 132, 143, 143, 145, 145, 150, 150, 166, 166, 185, 185, 217, 217, 302, 302, 339, 339, 383, 383, 394, 394, 502, 502, 542, 542, 847, 847, 933, 933], "q = (0, 1/2, 1/2)": [60, 60, 72, 72, 78, 78, 86, 86, 100, 100, 116, 116, 130, 130, 140, 140, 144, 144, 154, 154, 164, 164, 180, 180, 216, 216, 306, 306, 339, 339, 383, 383, 388, 388, 502, 502, 553, 553, 846, 846, 928, 928], "q = (1/2, 1/2, 1/2)": [61, 61, 75, 75, 81, 81, 92, 92, 101, 101, 122, 122, 128, 128, 142, 142, 146, 146, 150, 150, 165, 165, 172, 172, 217, 217, 304, 304, 338, 338, 384, 384, 389, 389, 506, 506, 549, 549, 849, 849, 926, 926], "q = (1/2, 1/2, 0)": [61, 61, 68, 68, 77, 77, 86, 86, 103, 103, 127, 127, 133, 133, 139, 139, 146, 146, 148, 148, 163, 163, 188, 188, 217, 217, 303, 303, 339, 339, 383, 383, 386, 386, 510, 510, 542, 542, 852, 852, 926, 926]}, "dispersion_cm-1": {"(ζ, 0, 0)": {"ζ = 0": [0, 0, 0, 53, 68, 72, 81, 82, 87, 92, 108, 120, 132, 135, 142, 146, 147, 151, 153, 157, 158, 160, 178, 211, 214, 227, 282, 288, 331, 332, 380, 382, 405, 407, 503, 526, 542, 552, 851, 877, 910, 910], "ζ = 1/4*": [30, 33, 53, 56, 68, 72, 76, 84, 87, 100, 106, 120, 132, 133, 139, 144, 148, 153, 155, 156, 160, 162, 176, 197, 220, 228, 283, 287, 331, 332, 379, 384, 401, 407, 505, 526, 542, 552, 854, 874, 910, 910], "ζ = 1/2": [50, 51, 57, 65, 68, 68, 84, 87, 88, 98, 107, 118, 132, 136, 136, 142, 149, 152, 154, 156, 163, 173, 175, 177, 221, 230, 284, 286, 330, 332, 380, 385, 396, 405, 507, 525, 542, 552, 857, 871, 910, 911]}, "(0, ζ, 0)": {"ζ = 0": [0, 0, 0, 53, 68, 71, 81, 82, 87, 92, 108, 119, 134, 135, 142, 147, 148, 151, 153, 157, 158, 160, 178, 211, 225, 228, 282, 288, 332, 339, 380, 382, 404, 405, 502, 503, 541, 552, 851, 855, 910, 938], "ζ = 1/4*": [29, 32, 56, 64, 70, 73, 80, 86, 92, 100, 106, 118, 132, 139, 143, 145, 147, 148, 152, 152, 160, 163, 173, 208, 220, 222, 291, 296, 334, 339, 379, 384, 400, 401, 502, 503, 541, 548, 849, 851, 920, 938], "ζ = 1/2": [52, 52, 61, 61, 73, 73, 91, 91, 104, 104, 109, 109, 132, 132, 143, 143, 145, 145, 150, 150, 166, 166, 185, 185, 217, 217, 302, 302, 339, 339, 383, 383, 394, 394, 502, 502, 542, 542, 847, 847, 933, 933]}, "(0, 0, ζ)": {"ζ = 0": [0, 0, 0, 53, 68, 71, 81, 82, 87, 92, 108, 119, 132, 142, 144, 146, 147, 151, 153, 157, 158, 160, 178, 200, 211, 225, 282, 288, 331, 332, 382, 389, 405, 407, 503, 503, 552, 602, 851, 858, 910, 910], "ζ = 1/4*": [22, 25, 41, 59, 60, 69, 85, 86, 88, 93, 103, 111, 134, 142, 144, 145, 147, 149, 154, 156, 163, 166, 177, 194, 214, 224, 283, 287, 331, 332, 384, 390, 402, 404, 502, 503, 554, 601, 851, 857, 909, 911], "ζ = 1/2": [38, 44, 48, 48, 71, 75, 87, 88, 89, 91, 96, 100, 138, 143, 143, 145, 146, 148, 151, 157, 165, 177, 179, 182, 218, 221, 283, 287, 330, 332, 389, 391, 396, 403, 502, 503, 557, 600, 852, 855, 909, 911]}}, "density_of_states": {"bin_width_cm-1": 50, "percent_of_modes": [2, 20, 21, 14, 5, 3, 6, 8, 1, 0, 7, 2, 0, 0, 0, 0, 2, 3, 5]}, "mean_frequency_cm-1": 279, "mean_frequency_by_element_cm-1": {"Ba": 92, "Si": 492, "O": 411, "S": 228}, "debye_temperature_of_the_mean_frequency_K": 536, "widest_gap_cm-1": 237, "branch_groups": [{"branches": 26, "range_cm-1": [0, 230], "kinetic_energy_percent": {"Ba": 46, "S": 33, "O": 15}}, {"branches": 2, "range_cm-1": [282, 306], "kinetic_energy_percent": {"O": 81, "S": 17}}, {"branches": 2, "range_cm-1": [330, 340], "kinetic_energy_percent": {"O": 52, "Si": 30, "S": 18}}, {"branches": 4, "range_cm-1": [378, 408], "kinetic_energy_percent": {"O": 53, "S": 46}}, {"branches": 2, "range_cm-1": [500, 526], "kinetic_energy_percent": {"Si": 41, "O": 35, "S": 24}}, {"branches": 2, "range_cm-1": [537, 609], "kinetic_energy_percent": {"Si": 71, "S": 21}}, {"branches": 2, "range_cm-1": [846, 877], "kinetic_energy_percent": {"O": 72, "Si": 28}}, {"branches": 2, "range_cm-1": [909, 938], "kinetic_energy_percent": {"O": 56, "Si": 44}}], "zero_point_energy_meV_per_atom": 51.9, "vibrational_free_energy_meV_per_atom": {"50 K": 51, "100 K": 48, "200 K": 32, "298 K": 6, "600 K": -110, "1000 K": -321}, "vibrational_entropy_J_per_K_mol_atoms": {"50 K": 3.5, "100 K": 10.1, "200 K": 20.8, "298 K": 28.6, "600 K": 44.2, "1000 K": 56.5}, "isochoric_heat_capacity_J_per_K_mol_atoms": {"50 K": 6.5, "100 K": 12.6, "200 K": 18.2, "298 K": 20.7, "600 K": 23.5, "1000 K": 24.4}, "isochoric_specific_heat_at_298_K_J_per_g_K": 0.363, "mean_on_site_force_constant_N_per_m": {"Ba": 82, "Si": 526, "O": 228, "S": 129}, "rms_displacement_along_one_axis_at_298_K_Å": {"Ba": 0.101, "Si": 0.088, "O": 0.112, "S": 0.107}, "rms_displacement_along_one_axis_at_0_K_Å": {"Ba": 0.039, "Si": 0.046, "O": 0.064, "S": 0.055}, "rms_displacement_by_axis_at_298_K_Å": {"Ba": {"a": 0.103, "b": 0.098, "c": 0.1}, "Si": {"a": 0.085, "b": 0.087, "c": 0.092}, "O": {"a": 0.113, "b": 0.106, "c": 0.12}, "S": {"a": 0.107, "b": 0.111, "c": 0.098}}}, "ground_state": {"method": "r²SCAN", "program": "dft", "energy_above_hull_meV_per_atom": 110, "magnetic_order": "none"}, "notes_on_the_results": {"notes": ["The zone's boundary is listed only where a wave doubles the cell. The softest mode there has 73% of its kinetic energy on Ba and 15% on S, and moves the atoms mostly along b. Ba moves furthest."]}, "run_times": {"this_property": ["r²SCAN single point, 27 runs (14 atoms, 48 k-points): 19 to 37 s each on 4 vCPUs (Intel Xeon), summing to 13 min.", "r²SCAN single point, 83 runs (28 atoms, 24 k-points): 7 to 40 s each on 16 vCPUs, summing to 21 min.", "r²SCAN DFPT permittivity and Born charges with their ground state (14 atoms, 36 k-points, further k-points of its own for the field's response): 15 s on 16 vCPUs (AMD EPYC).", "phonopy, phonon spectrum and thermal properties from given force constants (14 atoms): 7 s on 4 vCPUs (Intel Xeon).", "phonopy, phonon density of states from given force constants (14 atoms): 3 s on 4 vCPUs (Intel Xeon).", "phonopy, phonon dispersion from given force constants (14 atoms): 2 s on 4 vCPUs (Intel Xeon).", "Together these used 6.7 vCPU-hours."]}}